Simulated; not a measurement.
{"series": "A free film of monoclinic (P2₁/c) HfO2 with (011) faces, 8 layers of cations thick, at its crystal's own lattice, with n × (O replaced by NH) on each face of the cell", "what_changes": "the number n", "about": "These values are gathered from the members' own records, and the series may have further members that aren't given here. A pair of members is compared in the methods that have both. The methods disagree on it if two put it in opposite orders, each by more than any stated margin, and it's otherwise too close to tell if one is within that margin. Signs are counted likewise. A percentage is null where the mean size is within the margin. Agreement between methods doesn't show that they're right.", "quantities": [{"quantity": "the mean surface energy of its two faces, against free NH3 and H2O at 0 K, in J/m²", "methods_and_checks": ["Single points, in VASP unless another code is named, on r²SCAN+rVV10 structures that the learned potential PET-MAD searched, at 0 K with static nuclei. One-shot HSE06 is HSE06's energy and levels on r²SCAN+rVV10's orbitals, without self-consistency. It hasn't been checked against measurements. A search with twice the effort, from another seed, found a lower form, by over 0.02 J/m², in 3 of 34 films with an ending or moved ions that keep their phase. The largest gain was 0.09 J/m², or 8% of their mean surface energy. The records give the forms so found, but a film with no such start may have missed as much."], "members": [{"member": "n = 1", "r²SCAN+rVV10": 2.403, "r²SCAN": 2.187, "PBEsol": 2.032, "LDA": 2.241, "one-shot HSE06": 2.017, "HSE06": 2.013}, {"member": "n = 3", "r²SCAN+rVV10": 3.178, "r²SCAN": 2.99, "PBEsol": 2.719, "LDA": 2.915, "one-shot HSE06": 2.743, "HSE06": 2.737}], "agreement": {"margin": 0.02, "all methods": {"on_each_member's_sign": {"agree": 2, "disagree": 0}, "on_each_pair's_order": {"agree": 1, "disagree": 0}}, "r²SCAN against r²SCAN+rVV10": {"on_each_member's_sign": {"agree": 2, "disagree": 0}, "on_each_pair's_order": {"agree": 1, "disagree": 0}, "mean_difference": -0.202, "mean_absolute_difference_as_percent_of_the_mean_size": 7.2, "mean_absolute_difference_in_changes_between_members_as_percent_of_their_mean_size": 3.6}, "PBEsol against r²SCAN+rVV10": {"on_each_member's_sign": {"agree": 2, "disagree": 0}, "on_each_pair's_order": {"agree": 1, "disagree": 0}, "mean_difference": -0.415, "mean_absolute_difference_as_percent_of_the_mean_size": 14.9, "mean_absolute_difference_in_changes_between_members_as_percent_of_their_mean_size": 11.4}, "LDA against r²SCAN+rVV10": {"on_each_member's_sign": {"agree": 2, "disagree": 0}, "on_each_pair's_order": {"agree": 1, "disagree": 0}, "mean_difference": -0.212, "mean_absolute_difference_as_percent_of_the_mean_size": 7.6, "mean_absolute_difference_in_changes_between_members_as_percent_of_their_mean_size": 13.0}, "one-shot HSE06 against r²SCAN+rVV10": {"on_each_member's_sign": {"agree": 2, "disagree": 0}, "on_each_pair's_order": {"agree": 1, "disagree": 0}, "mean_difference": -0.411, "mean_absolute_difference_as_percent_of_the_mean_size": 14.7, "mean_absolute_difference_in_changes_between_members_as_percent_of_their_mean_size": 6.3}, "HSE06 against r²SCAN+rVV10": {"on_each_member's_sign": {"agree": 2, "disagree": 0}, "on_each_pair's_order": {"agree": 1, "disagree": 0}, "mean_difference": -0.415, "mean_absolute_difference_as_percent_of_the_mean_size": 14.9, "mean_absolute_difference_in_changes_between_members_as_percent_of_their_mean_size": 6.6}}}, {"quantity": "the film's energy over the compound's usual crystal, against free NH3 and H2O at 0 K, in meV per cation", "methods_and_checks": ["Single points, in VASP unless another code is named, on r²SCAN+rVV10 structures that the learned potential PET-MAD searched, at 0 K with static nuclei. One-shot HSE06 is HSE06's energy and levels on r²SCAN+rVV10's orbitals, without self-consistency. It hasn't been checked against measurements. A search with twice the effort, from another seed, found a lower form, by over 0.02 J/m², in 3 of 34 films with an ending or moved ions that keep their phase. The largest gain was 0.09 J/m², or 8% of their mean surface energy. The records give the forms so found, but a film with no such start may have missed as much."], "members": [{"member": "n = 1", "r²SCAN+rVV10": 698.9, "r²SCAN": 635.9, "PBEsol": 590.9, "LDA": 651.7, "one-shot HSE06": 586.6, "HSE06": 585.4}, {"member": "n = 3", "r²SCAN+rVV10": 924.3, "r²SCAN": 869.6, "PBEsol": 790.7, "LDA": 847.8, "one-shot HSE06": 797.6, "HSE06": 795.8}], "agreement": {"margin": 3.0, "all methods": {"on_each_member's_sign": {"agree": 2, "disagree": 0}, "on_each_pair's_order": {"agree": 1, "disagree": 0}}, "r²SCAN against r²SCAN+rVV10": {"on_each_member's_sign": {"agree": 2, "disagree": 0}, "on_each_pair's_order": {"agree": 1, "disagree": 0}, "mean_difference": -58.8, "mean_absolute_difference_as_percent_of_the_mean_size": 7.3, "mean_absolute_difference_in_changes_between_members_as_percent_of_their_mean_size": 3.7}, "PBEsol against r²SCAN+rVV10": {"on_each_member's_sign": {"agree": 2, "disagree": 0}, "on_each_pair's_order": {"agree": 1, "disagree": 0}, "mean_difference": -121.0, "mean_absolute_difference_as_percent_of_the_mean_size": 14.9, "mean_absolute_difference_in_changes_between_members_as_percent_of_their_mean_size": 11.4}, "LDA against r²SCAN+rVV10": {"on_each_member's_sign": {"agree": 2, "disagree": 0}, "on_each_pair's_order": {"agree": 1, "disagree": 0}, "mean_difference": -61.8, "mean_absolute_difference_as_percent_of_the_mean_size": 7.6, "mean_absolute_difference_in_changes_between_members_as_percent_of_their_mean_size": 13.0}, "one-shot HSE06 against r²SCAN+rVV10": {"on_each_member's_sign": {"agree": 2, "disagree": 0}, "on_each_pair's_order": {"agree": 1, "disagree": 0}, "mean_difference": -119.0, "mean_absolute_difference_as_percent_of_the_mean_size": 14.7, "mean_absolute_difference_in_changes_between_members_as_percent_of_their_mean_size": 6.4}, "HSE06 against r²SCAN+rVV10": {"on_each_member's_sign": {"agree": 2, "disagree": 0}, "on_each_pair's_order": {"agree": 1, "disagree": 0}, "mean_difference": -121.0, "mean_absolute_difference_as_percent_of_the_mean_size": 14.9, "mean_absolute_difference_in_changes_between_members_as_percent_of_their_mean_size": 6.7}}}, {"quantity": "the film's gap, in eV", "methods_and_checks": ["Single points, in VASP unless another code is named, on r²SCAN+rVV10 structures that the learned potential PET-MAD searched, at 0 K with static nuclei. One-shot HSE06 is HSE06's energy and levels on r²SCAN+rVV10's orbitals, without self-consistency. The crystals' ionisation energies in HSE06, one-shot or self-consistent, against 9 from photoemission on oxides and GaN: 7% off on average (our mark is 10%), and 3 are too large in size; the changes between them are 71% off (mark 50%), and 24 of 27 go the right way. This missed our marks. A search with twice the effort, from another seed, found a lower form, by over 0.02 J/m², in 3 of 34 films with an ending or moved ions that keep their phase. The largest gain was 0.09 J/m², or 8% of their mean surface energy. The records give the forms so found, but a film with no such start may have missed as much. With hydrogen on the faces, the levels depend on which of several nearly tied arrangements is lowest. In 33 of our first 94 watered films with several forms, those within 0.1 eV of each other differed by over 0.5 eV in the vacuum's step, and by up to 1.9 eV, or 30% of an ionisation energy. One-shot gaps are wider than self-consistent ones by 10% in TiO2, 32% in CeO2, and within 5% of them in our other compounds that had both."], "members": [{"member": "n = 1", "r²SCAN+rVV10": 4.4, "one-shot HSE06": 5.4, "HSE06": 5.29}, {"member": "n = 3", "r²SCAN+rVV10": 4.01, "one-shot HSE06": 4.8, "HSE06": 4.7}], "agreement": {"margin": 0.05, "all methods": {"on_each_member's_sign": {"agree": 2, "disagree": 0}, "on_each_pair's_order": {"agree": 1, "disagree": 0}}, "one-shot HSE06 against r²SCAN+rVV10": {"on_each_member's_sign": {"agree": 2, "disagree": 0}, "on_each_pair's_order": {"agree": 1, "disagree": 0}, "mean_difference": 0.895, "mean_absolute_difference_as_percent_of_the_mean_size": 21.3, "mean_absolute_difference_in_changes_between_members_as_percent_of_their_mean_size": 53.8}, "HSE06 against r²SCAN+rVV10": {"on_each_member's_sign": {"agree": 2, "disagree": 0}, "on_each_pair's_order": {"agree": 1, "disagree": 0}, "mean_difference": 0.79, "mean_absolute_difference_as_percent_of_the_mean_size": 18.8, "mean_absolute_difference_in_changes_between_members_as_percent_of_their_mean_size": 51.3}}}, {"quantity": "the crystal's ionisation energy through the film's faces, as their mean, in eV", "methods_and_checks": ["Single points, in VASP unless another code is named, on r²SCAN+rVV10 structures that the learned potential PET-MAD searched, at 0 K with static nuclei. One-shot HSE06 is HSE06's energy and levels on r²SCAN+rVV10's orbitals, without self-consistency. The crystals' ionisation energies in HSE06, one-shot or self-consistent, against 9 from photoemission on oxides and GaN: 7% off on average (our mark is 10%), and 3 are too large in size; the changes between them are 71% off (mark 50%), and 24 of 27 go the right way. This missed our marks. A search with twice the effort, from another seed, found a lower form, by over 0.02 J/m², in 3 of 34 films with an ending or moved ions that keep their phase. The largest gain was 0.09 J/m², or 8% of their mean surface energy. The records give the forms so found, but a film with no such start may have missed as much. With hydrogen on the faces, the levels depend on which of several nearly tied arrangements is lowest. In 33 of our first 94 watered films with several forms, those within 0.1 eV of each other differed by over 0.5 eV in the vacuum's step, and by up to 1.9 eV, or 30% of an ionisation energy. One-shot gaps are wider than self-consistent ones by 10% in TiO2, 32% in CeO2, and within 5% of them in our other compounds that had both."], "members": [{"member": "n = 1", "r²SCAN+rVV10": 6.4, "one-shot HSE06": 7.14, "HSE06": 7.06}, {"member": "n = 3", "r²SCAN+rVV10": 5.61, "one-shot HSE06": 6.34, "HSE06": 6.2}], "agreement": {"margin": 0.05, "all methods": {"on_each_member's_sign": {"agree": 2, "disagree": 0}, "on_each_pair's_order": {"agree": 1, "disagree": 0}}, "one-shot HSE06 against r²SCAN+rVV10": {"on_each_member's_sign": {"agree": 2, "disagree": 0}, "on_each_pair's_order": {"agree": 1, "disagree": 0}, "mean_difference": 0.735, "mean_absolute_difference_as_percent_of_the_mean_size": 12.2, "mean_absolute_difference_in_changes_between_members_as_percent_of_their_mean_size": 1.3}, "HSE06 against r²SCAN+rVV10": {"on_each_member's_sign": {"agree": 2, "disagree": 0}, "on_each_pair's_order": {"agree": 1, "disagree": 0}, "mean_difference": 0.625, "mean_absolute_difference_as_percent_of_the_mean_size": 10.4, "mean_absolute_difference_in_changes_between_members_as_percent_of_their_mean_size": 8.9}}}, {"quantity": "the energy of the change from the bare film, against free NH3 and H2O at 0 K, in eV for each (O replaced by NH)", "methods_and_checks": ["Single points, in VASP unless another code is named, on r²SCAN+rVV10 structures that the learned potential PET-MAD searched, at 0 K with static nuclei. One-shot HSE06 is HSE06's energy and levels on r²SCAN+rVV10's orbitals, without self-consistency. It hasn't been checked against measurements. A search with twice the effort, from another seed, found a lower form, by over 0.02 J/m², in 3 of 34 films with an ending or moved ions that keep their phase. The largest gain was 0.09 J/m², or 8% of their mean surface energy. The records give the forms so found, but a film with no such start may have missed as much."], "members": [{"member": "n = 1", "r²SCAN+rVV10": 0.976, "r²SCAN": 1.012, "PBEsol": 0.925, "LDA": 0.951, "one-shot HSE06": 0.937, "HSE06": 0.938}, {"member": "n = 3", "r²SCAN+rVV10": 0.926, "r²SCAN": 0.96, "PBEsol": 0.841, "LDA": 0.84, "one-shot HSE06": 0.875, "HSE06": 0.874}], "agreement": {"margin": 0.03, "all methods": {"on_each_member's_sign": {"agree": 2, "disagree": 0}, "on_each_pair's_order": {"agree": 1, "disagree": 0}}, "r²SCAN against r²SCAN+rVV10": {"on_each_member's_sign": {"agree": 2, "disagree": 0}, "on_each_pair's_order": {"agree": 1, "disagree": 0}, "mean_difference": 0.035, "mean_absolute_difference_as_percent_of_the_mean_size": 3.7, "mean_absolute_difference_in_changes_between_members_as_percent_of_their_mean_size": 4.0}, "PBEsol against r²SCAN+rVV10": {"on_each_member's_sign": {"agree": 2, "disagree": 0}, "on_each_pair's_order": {"agree": 1, "disagree": 0}, "mean_difference": -0.068, "mean_absolute_difference_as_percent_of_the_mean_size": 7.2, "mean_absolute_difference_in_changes_between_members_as_percent_of_their_mean_size": 68.0}, "LDA against r²SCAN+rVV10": {"on_each_member's_sign": {"agree": 2, "disagree": 0}, "on_each_pair's_order": {"agree": 1, "disagree": 0}, "mean_difference": -0.0555, "mean_absolute_difference_as_percent_of_the_mean_size": 5.8, "mean_absolute_difference_in_changes_between_members_as_percent_of_their_mean_size": 122.0}, "one-shot HSE06 against r²SCAN+rVV10": {"on_each_member's_sign": {"agree": 2, "disagree": 0}, "on_each_pair's_order": {"agree": 1, "disagree": 0}, "mean_difference": -0.045, "mean_absolute_difference_as_percent_of_the_mean_size": 4.7, "mean_absolute_difference_in_changes_between_members_as_percent_of_their_mean_size": 24.0}, "HSE06 against r²SCAN+rVV10": {"on_each_member's_sign": {"agree": 2, "disagree": 0}, "on_each_pair's_order": {"agree": 1, "disagree": 0}, "mean_difference": -0.045, "mean_absolute_difference_as_percent_of_the_mean_size": 4.7, "mean_absolute_difference_in_changes_between_members_as_percent_of_their_mean_size": 28.0}}}, {"quantity": "the mean surface stress, in N/m", "methods_and_checks": ["Single points, in VASP unless another code is named, on r²SCAN+rVV10 structures that the learned potential PET-MAD searched, at 0 K with static nuclei. One-shot HSE06 is HSE06's energy and levels on r²SCAN+rVV10's orbitals, without self-consistency. It hasn't been checked against measurements. A search with twice the effort, from another seed, found a lower form, by over 0.02 J/m², in 3 of 34 films with an ending or moved ions that keep their phase. The largest gain was 0.09 J/m², or 8% of their mean surface energy. The records give the forms so found, but a film with no such start may have missed as much."], "members": [{"member": "n = 1", "r²SCAN+rVV10": 0.73}, {"member": "n = 3", "r²SCAN+rVV10": -0.11}]}]}